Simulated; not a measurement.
{"formula": "Ni4ZnIn", "space_group": "C2/m", "property": "orbital make-up of the electronic states", "method": {"name": "r²SCAN, with Löwdin's projections of the states", "program": "our DFT code", "known_error": "In our tests on 61 crystals, our DFT code and VASP agreed within 0.05 eV on a centre and 1 point on a share nine times in ten, but another choice of orbitals often changes a share by 10 to 60% of itself, and typically moves a centre by 0.1 eV, or by 0.3 for an early metal's d and 0.7 for a metal's p."}, "notes": ["Our DFT code projects the states on free atoms' orbitals, made orthogonal by Löwdin's method, and our own script averages over energy, so counts and shares are approximate.", "A shell's centre is the mean energy of the middle 80% of its filled states, over all its element's atoms, and its marks are the means around their 10% and 90% points. Its count includes its share of the bonds, so a formally empty shell has one too.", "In our tests against measurement (in arXiv:1505.05245 and arXiv:2007.11150), r²SCAN put the d states of Zn and Cd 1.6 to 3.2 eV too high.", "Energies are from the Fermi level, and states are counted down to −12 eV, or −17 for Zn 3d, In 5s and In 5p. A shell may have gaps between its marks, so its centre is a mean and needn't be a level. Weight in a distant band can pull a mark far out, and the centre too.", "Densities of states are of both spins, and are converged to about 5%, except beside narrow peaks and in dips. Those at the Fermi level are averaged over about 0.1 eV, so beside a steep edge they take in its tail.", "The rest of the states lies in shells that aren't named, such as most elements' outer s, or in no orbital, as between the atoms. Most metals' empty p shells aren't projected on, so their neighbours' counts and shares take in part of that weight.", "These states are calculated without spin–orbit coupling, which would split In 5p."], "structure": {"cell": {"a": 8.293, "b": 3.489, "c": 5.4, "beta": 108.74}, "sites": [["Ni", "4i", 0.3273, 0, 0.1503], ["Ni", "4i", 0.3324, 0, 0.6825], ["Zn", "2a", 0, 0, 0], ["In", "2c", 0, 0, 0.5]], "relaxed_in": "r²SCAN", "starting_structure": "a calculated one from the Alexandria database"}, "values": {"filled_shells": {"Ni 3d": {"electrons_per_atom": 9.0, "centre_eV": -1.58, "lower_mark_eV": -3.1, "upper_mark_eV": -0.4}, "Zn 3d": {"electrons_per_atom": 9.9, "centre_eV": -7.46, "lower_mark_eV": -7.6, "upper_mark_eV": -7.0}, "In 5s": {"electrons_per_atom": 1.3, "centre_eV": -6.9, "lower_mark_eV": -9.4, "upper_mark_eV": -3.2}, "In 5p": {"electrons_per_atom": 2.7, "centre_eV": -4.06, "lower_mark_eV": -7.5, "upper_mark_eV": -1.4}}, "states_at_the_fermi_level_per_eV_per_atom": 0.68, "mean_states_per_eV_per_atom_in_ranges_from_the_fermi_level": {"−1.5 to 0 eV": 2.02, "−0.3 to 0 eV": 1.16, "0 to 0.3 eV": 0.57, "0 to 1.5 eV": 0.41}, "shares_at_the_fermi_level_percent": {"Ni 3d": 80, "In 5p": 6, "In 5s": 2, "the rest": 11}, "states_at_the_fermi_level_per_eV_per_atom_of_its_element": {"Ni 3d": 0.82, "Zn 3d": 0.015, "In 5s": 0.079, "In 5p": 0.24}}, "ground_state": {"method": "r²SCAN", "program": "our DFT code", "energy_above_hull_meV_per_atom": 112, "magnetic_order": "none"}, "notes_on_the_results": {"notes": ["Within 1.5 eV of the Fermi level the density of states, per eV and atom and averaged over about 0.1 eV, is highest (3.11) at −0.40 eV. It stays above half of that from −1.13 to −0.23 eV. Within 1.5 eV of the Fermi level it is lowest (0.29) at the upper end of that range."]}, "run_times": {"this_property": ["Our DFT code, r²SCAN single point with density of states (6 atoms, 847 k-points, 5,733-point k-mesh for the density of states): 33 s on 16 vCPUs (AMD EPYC)."]}}